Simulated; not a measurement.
{"formula": "Ag2WO4", "space_group": "Pnnm", "property": "the electronic and static permittivities, Born charges and optical vibrations at Γ", "method": {"name": "the dielectric response, starting from the crystal as relaxed in PBE+D3", "program": "our DFT code", "run_in": "PBE+D3", "as_run": ["Our DFT code calculated the response to a field and the vibrations at Γ by perturbation theory in PBE+D3, for the relaxed crystal."], "by_quantity": ["birefringence: PBE+D3, of the electrons alone, at long wavelengths; in size", "refractive index: PBE+D3, of the electrons alone, at long wavelengths"], "in_general": "Perturbation theory gives the electronic permittivity and, except in most magnets, the Born charges. Where it can't take the ground state's functional, another stands in. Harmonic vibrations give the ions' part. Against measurements, r²SCAN's electronic permittivity was typically 5% off (HSE06's 2%), at worst 31% high or 66% low, and the top frequency 3%. Across 120 crystals, r²SCAN's static permittivity was typically 4% off below 20, and 21% above. Our DFT code gives the electrons' response and force constants. A repeat uses VASP. Our own scripts take slopes where runs give only forces or Berry phases, impose symmetry and sum rules, find the modes, and apply Gonze and Lee's formulas.", "caveats": ["In our tests r²SCAN's ε∞ was 7% above measurement in GaAs, but 29% in Cu₂O, whose band edge has d states."]}, "notes": ["Our DFT code calculated the response to a field and the vibrations at Γ by perturbation theory in PBE+D3, for the relaxed crystal."], "caution": "Some of these results are doubtful; see the notes after them.", "values": {"electronic_permittivity": 6.01, "static_permittivity": 17.9, "refractive_index": 2.451, "birefringence": 0.268, "lowest_optical_vibration_at_Γ_in_cm⁻¹": 19, "highest_vibration_at_Γ_without_the_longitudinal_shift_in_cm⁻¹": 858, "highest_vibration_at_Γ_with_the_longitudinal_shift_in_cm⁻¹": 862}, "structure": {"cell": {"a": 6.236, "b": 10.105, "c": 12.012}, "sites": [["Ag", "2a", 0, 0, 0], ["Ag", "2c", 0, 0.5, 0], ["Ag", "4e", 0, 0, 0.2722], ["Ag", "8h", 0.0161, 0.2464, 0.1414], ["W", "4f", 0, 0.5, 0.3549], ["W", "4g", 0.4812, 0.723, 0], ["O", "4g", 0.3052, 0.396, 0], ["O", "4g", 0.3385, 0.9172, 0], ["O", "8h", 0.1599, 0.6574, 0.388], ["O", "8h", 0.1867, 0.4251, 0.2604], ["O", "8h", 0.1893, 0.1745, 0.385]], "relaxed_in": "PBE+D3", "starting_structure": "a calculated one from the Materials Project"}, "notes_on_the_results": {"notes": ["Electronic permittivity ε∞, with the ions held: 6.81 along a, 5.74 along b and 5.48 along c, with a mean of 6.01. Well below the gap and above the vibrations, the mean gives a refractive index of 2.451, and the birefringence is 0.268. In PBE+D3, whose gaps are usually too narrow, the least direct gap is only 1.30 eV, so the index and the figures that follow from it may be too large. In our tests r²SCAN's ε∞ was 7% above measurement in GaAs, but 29% in Cu₂O, whose band edge has d states.", "Born charges in e, as means over directions, with their range over an element's sites: Ag +1.33 to +1.46, W +5.64 to +5.76, O −2.41 to −1.96.", "Static permittivity, with the ions free and the cell held: 12.7 along a, 20.8 along b and 20.1 along c, with a mean of 17.9. Of the 11.9 that the ions add to the mean, 1.63 comes from the vibration at 57 cm⁻¹ (kinetic energy 76% Ag and 16% W), 1.44 from that at 55 cm⁻¹ (59% Ag, 30% W and 12% O) and 1.28 from that at 61 cm⁻¹ (83% Ag and 11% W). The lowest vibration that adds 0.1 or more is at 23 cm⁻¹ (46% W, 39% Ag and 16% O), and adds 0.75. The polar vibrations' mean frequency, weighted by what each adds and taken over inverse squares, is 56 cm⁻¹.", "Optical vibrations at Γ, without the longitudinal shift, run from 19 to 858 cm⁻¹, and number 165. The lowest one's kinetic energy is 61% Ag, 23% O and 16% W, and the highest one's 96% O. With the field that a long polar wave brings, the highest frequency in any direction is 862 cm⁻¹.", "The lowest frequency is too near zero to tell whether the crystal would distort, since for such a vibration a real one under 20 cm⁻¹ can't be told from an imaginary one."], "on_the_method": {"caveats": ["In PBE+D3, whose gaps are usually too narrow, the least direct gap is only 1.30 eV, so the index and the figures that follow from it may be too large.", "The lowest frequency is too near zero to tell whether the crystal would distort, since for such a vibration a real one under 20 cm⁻¹ can't be told from an imaginary one."]}}, "run_times": {"this_calculation": ["Our DFT code, PBE+D3 DFPT Γ-point phonons, permittivity and Born charges with their ground state (56 atoms, 45 k-points, 96-point k-mesh for the field's response in a reduced basis): 2.5 h on 32 vCPUs (AMD EPYC)."]}}